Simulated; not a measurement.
{"formula": "Sn2P2O7", "space_group": "P-1", "property": "surface energy and band edges", "of": {"face": "(0 0 1)", "termination": "Sn, with O at 0.60 Å beneath it as cut"}, "method": {"name": "r²SCAN on a slab, with HSE06 for the band edges that are marked so", "program": "dft", "known_error": "In our tests on ten faces, ionisation energies were on average 0.4 eV off in HSE06 and 0.8 in r²SCAN, and up to 1.1 and 1.7 too low (MgO), and seven faces' affinities 0.3 and 0.4 eV off on average, and up to 0.9 and 1.2; the surface energy is untested."}, "notes": ["The cut breaks 3.3 Sn–O (2.15 Å) bonds per nm², for the two new faces together.", "The slab is bare and stoichiometric. A learned potential (PET-OMat) chose its cut and starting positions, from which r²SCAN relaxed it, with its middle held. A reconstruction may have been missed.", "The values leave out spin–orbit coupling.", "The remaining notes are on the crystal's structure and ground state.", "The gap in r²SCAN is typically 20 to 30% too narrow, by our tests."], "structure": {"cell": {"a": 5.32, "b": 11.554, "c": 11.699, "alpha": 99.82, "beta": 98.19, "gamma": 97.97}, "sites": [["Sn", "2i", 0.1549, 0.341, 0.4662], ["Sn", "2i", 0.2294, 0.8631, 0.9698], ["Sn", "2i", 0.2854, 0.0053, 0.6444], ["Sn", "2i", 0.3113, 0.5584, 0.1297], ["P", "2i", 0.1824, 0.2161, 0.8473], ["P", "2i", 0.1961, 0.7642, 0.3496], ["P", "2i", 0.2974, 0.62, 0.7626], ["P", "2i", 0.303, 0.1727, 0.2395], ["O", "2i", 0.0345, 0.7678, 0.0833], ["O", "2i", 0.0937, 0.2531, 0.7226], ["O", "2i", 0.1344, 0.5979, 0.6403], ["O", "2i", 0.1349, 0.1791, 0.3353], ["O", "2i", 0.1514, 0.1249, 0.1167], ["O", "2i", 0.1534, 0.7593, 0.4752], ["O", "2i", 0.1817, 0.6939, 0.8545], ["O", "2i", 0.2295, 0.0882, 0.8171], ["O", "2i", 0.3335, 0.8847, 0.3389], ["O", "2i", 0.3196, 0.6602, 0.2996], ["O", "2i", 0.3533, 0.5035, 0.7947], ["O", "2i", 0.429, 0.3009, 0.9056], ["O", "2i", 0.4217, 0.3105, 0.2458], ["O", "2i", 0.4695, 0.8913, 0.7382]], "relaxed_in": "r²SCAN", "starting_structure": "a measured one from the Crystallography Open Database", "slab": {"atoms": 88, "thickness_A": 22.7, "surface_cell": {"a": 5.32, "b": 11.55, "gamma": 98.0}}}, "values": {"surface_energy_J_per_m2": 0.27, "ionisation_energy_eV": 6.48, "electron_affinity_eV": 2.69, "ionisation_energy_hse06_eV": 6.83, "electron_affinity_hse06_eV": 2.38, "gap_at_face_eV": 3.78, "tensile_surface_stress_averaged_over_directions_N_per_m": 0.9, "outer_atoms_move_out_from_slab_middle_A": {"Sn": -0.49}}, "ground_state": {"method": "r²SCAN", "program": "dft", "energy_above_hull_meV_per_atom": 0, "magnetic_order": "none"}, "run_times": {"this_property": ["The learned potential PET-OMat, first guess at the structure, which DFT may not use (44 atoms): 22 s on 4 vCPUs (AMD EPYC).", "The learned potential PET-OMat, screening and relaxations of candidate slabs, 4 runs: from 6.0 min (at most 128 atoms, 1 face) to 27 min (at most 200 atoms, 9 faces) on 16 vCPUs (AMD EPYC), summing to 54 min.", "r²SCAN relaxation in a fixed cell, 7 runs (8 k-points, cell with vacuum): from 39 s (44 atoms, 8 steps) to 1.9 min (88 atoms, 9 steps) on 16 vCPUs (AMD EPYC), summing to 7.4 min.", "r²SCAN single point, 14 runs: from 11 s (44 atoms, 24 k-points) to 1.7 min (132 atoms, 8 k-points, cell with vacuum) on 16 vCPUs (AMD EPYC), summing to 6.9 min.", "r²SCAN single point with band energies, 5 runs: from 8 s (44 atoms, 12 k-points, bands at 1 k-point) to 81 s (88 atoms, 8 k-points, bands at 22 k-points, cell with vacuum) on 16 vCPUs (AMD EPYC), summing to 3.7 min.", "HSE06 single point with band energies (44 atoms, 12 k-points, bands at 3 k-points): 42 s on 32 vCPUs (AMD EPYC).", "HSE06 single point, 3 runs (44 atoms, 6 k-points, cell with vacuum): 59 to 85 s each on 16 vCPUs (AMD EPYC), summing to 3.6 min.", "Together these used 20 vCPU-hours.", "These runs were for 4 cuts of its faces together."]}}